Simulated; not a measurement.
{"formula": "Sr2Zr3O8", "space_group": "C2/m", "property": "relaxed structure and formation energy", "method": {"name": "r²SCAN", "program": "dft", "known_error": "On oxides and halides in our tests, it missed measured formation enthalpies by 0.07 eV per atom and volumes by 1% on average. Its competing phases and elements may have used any of our builds. Put on one zero, their energies agreed within 0.13 meV per atom in nine of ten, but about one magnetic run in fifty ended in another state."}, "notes": ["A learned potential took the relaxation's first steps, and DFT finished it. No distortion of lower symmetry was looked for, except any that an order of spins or orbitals brings, so the crystal may be unstable against one.", "The hull is built from a list of measured and predicted phases of these elements, in the same method. Most of those were relaxed by a learned potential and then loosely by DFT, which in a few left the potential's cell as it was.", "In our tests the cohesive energies of 22 transition metals missed by 0.4 eV per atom on average, and a compound carries its elements' errors in proportion.", "A label such as Zr1 counts that element's sites, in the structure's order.", "The formation energy is relative to fcc Sr (ferromagnetic in r²SCAN, unlike the real metal; the moments lower that metal by about 8 meV per Sr atom), ω-Zr (lower in r²SCAN than its usual form) and O₂ molecules.", "Our list of phases has no other structure of this formula, so none was compared.", "The gap in r²SCAN is typically 20 to 30% too narrow, by our tests."], "structure": {"cell": {"a": 11.857, "b": 6.581, "c": 5.492, "beta": 110.93}, "sites": [["Sr", "4i", 0.2801, 0, 0.842], ["Zr", "2a", 0, 0, 0], ["Zr", "4h", 0, 0.2631, 0.5], ["O", "4i", 0.0966, 0, 0.4079], ["O", "4i", 0.3972, 0, 0.5465], ["O", "8j", 0.1037, 0.2163, 0.8916]], "relaxed_in": "r²SCAN", "before_relaxation": {"source": "a guess, made by putting other elements into a structure that a learned potential had relaxed, and scaling its cell", "space_group": "C2/m", "cell": {"a": 12.3, "b": 6.443, "c": 5.379, "beta": 110.17}, "sites": [["Sr", "4i", 0.2756, 0, 0.831], ["Zr", "2a", 0, 0, 0], ["Zr", "4h", 0, 0.2654, 0.5], ["O", "4i", 0.095, 0, 0.3993], ["O", "4i", 0.3987, 0, 0.532], ["O", "8j", 0.0969, 0.2173, 0.8863]]}}, "values": {"formation_energy_eV_per_atom": -3.567, "energy_above_hull_meV_per_atom": 62, "cohesive_energy_eV_per_atom": 6.9, "band_gap_eV": 4.43, "gap_is_direct": false, "least_direct_gap_eV": 4.62, "density_g_per_cm3": 4.79, "volume_Å3_per_atom": 15.4, "magnetic_order": "none", "dimensions_of_bonding": 3, "is_polar": false, "nearest_neighbours_Å": {"Zr–O": 2.05, "Sr–O": 2.47}, "neighbours": {"Sr": "6 O at 2.47 to 2.62 Å [distorted SrO₆ trigonal prism]", "Zr1": "6 O (4 at 2.10 and 2 at 2.12 Å) [ZrO₆ octahedron, angles 81 to 99°]", "Zr2": "6 O (2 at 2.05, 2 at 2.08 and 2 at 2.23 Å) [ZrO₆ octahedron, angles 78 to 101°]", "O1": "3 Zr (1 at 2.12 and 2 at 2.23 Å) and 1 Sr at 2.59 Å", "O2": "2 Zr at 2.05 Å (99° apart) and 1 Sr at 2.48 Å", "O3": "2 Zr at 2.08 and 2.10 Å (102° apart) and 2 Sr at 2.47 and 2.62 Å"}, "shortest_distances_of_other_pairs_Å": {"Zr–Zr": 3.12, "Sr–Zr": 3.62, "Sr–Sr": 3.9}, "lowest_mixture_of_other_formulas": [{"formula": "SrZrO3", "space_group": "Pnma", "share_of_atoms": 0.615, "formation_energy_eV_per_atom": -3.592, "structure_is_from": "the Materials Project"}, {"formula": "Sr2Zr7O16", "space_group": "R-3", "share_of_atoms": 0.385, "formation_energy_eV_per_atom": -3.688, "structure_is_from": "the Materials Project"}], "energy_above_that_mixture_meV_per_atom": 62}, "notes_on_the_results": {"notes": ["Through its 6 O, Sr shares edges with 2 Sr and 3 Zr, and corners with 7 Zr. Through its 6 O, Zr1 shares edges with 2 Sr and 4 Zr, and corners with 6 Sr. Through its 6 O, Zr2 shares edges with 2 Sr and 4 Zr, and corners with 4 Sr.", "No moments survive from a start with parallel spins.", "The band gap is indirect, from a point near k = (0, 0.5, 0.5) to the zone-boundary point k = (0, 0, 0.5). The least direct gap lies at a point near k = (0.28, 0.01, −0.49). Here k is in the reciprocal axes of the conventional cell."]}, "run_times": {"relaxation_and_ground_state": ["The learned potential PET-MAD, first guess at the structure, which DFT may not use (13 atoms): 11 s on 4 vCPUs (AMD EPYC).", "r²SCAN single point, 2 runs (13 atoms): 11 s (48 k-points, spin-polarised) and 18 s (216 k-points) on 4 vCPUs (AMD EPYC).", "r²SCAN relaxation (13 atoms, 48 k-points, 5 steps): 11 s on 4 vCPUs (AMD EPYC).", "r²SCAN single point with band energies (13 atoms, 48 k-points, bands at 117 k-points): 8 s on 16 vCPUs (AMD EPYC).", "r²SCAN single point with band energies, 2 runs (13 atoms, 48 k-points): 9 s (bands at 15 k-points) and 13 s (bands at 47 k-points) on 4 vCPUs (AMD EPYC).", "Together these used 7.0 vCPU-minutes."]}}